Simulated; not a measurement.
{"formula": "SrCeZn4", "space_group": "Imm2", "property": "orbital make-up of the electronic states", "method": {"name": "r²SCAN, with Löwdin's projections of the states", "program": "our DFT code", "known_error": "In our tests on 61 crystals, our DFT code and VASP agreed within 0.05 eV on a centre and 1 point on a share nine times in ten, but another choice of orbitals often changes a share by 10 to 60% of itself, and typically moves a centre by 0.1 eV, or by 0.3 for an early metal's d and 0.7 for a metal's p."}, "notes": ["Our DFT code projects the states on free atoms' orbitals, made orthogonal by Löwdin's method, and our own script averages over energy, so counts and shares are approximate.", "A shell's centre is the mean energy of the middle 80% of its filled states, over all its element's atoms, and its marks are the means around their 10% and 90% points. Its count includes its share of the bonds, so a formally empty shell has one too.", "In our tests against measurement (in arXiv:1505.05245 and arXiv:2007.11150), r²SCAN put the d states of Zn and Cd 1.6 to 3.2 eV too high.", "Energies are from the Fermi level, and states are counted down to −12 eV, or −17 for Ce 5d and Zn 3d. A shell may have gaps between its marks, so its centre is a mean and needn't be a level. Weight in a distant band can pull a mark far out, and the centre too.", "Densities of states are of both spins, and are converged to about 5%, except beside narrow peaks and in dips. Those at the Fermi level are averaged over about 0.1 eV, so beside a steep edge they take in its tail.", "The empty d shell of Sr is projected on for the shares, and not for the counts.", "The d shells of Sr and Ce are wide enough to take in part of the neighbours' states, so their weight in the filled states and at the Fermi level can be too high.", "These states are calculated without spin–orbit coupling, which would split Ce 4f.", "The remaining notes are on the crystal's structure and ground state.", "r²SCAN leaves the 4f electron of trivalent Ce at the Fermi level, which can make an insulator a metal. A partly filled 4f shell has several states in r²SCAN, and a calculation can end in one that is up to 0.1 eV per atom above the lowest.", "r²SCAN can give a metal moments that are too large, or that the real one lacks, and can choose the wrong order."], "caution": "Some of these results are doubtful; see the notes after them.", "values": {"filled_shells": {"Ce 5d": {"electrons_per_atom": 3.0, "centre_eV": -1.76, "lower_mark_eV": -5.2, "upper_mark_eV": -0.2}, "Ce 4f": {"electrons_per_atom": 1.2, "centre_eV": -0.36, "lower_mark_eV": -1.0, "upper_mark_eV": -0.1}, "Zn 3d": {"electrons_per_atom": 10.0, "centre_eV": -7.23, "lower_mark_eV": -7.5, "upper_mark_eV": -6.9}}, "states_at_the_fermi_level_per_eV_per_atom": 0.79, "mean_states_per_eV_per_atom_in_ranges_from_the_fermi_level": {"−1.5 to 0 eV": 0.67, "−0.3 to 0 eV": 0.89, "0 to 0.3 eV": 0.7, "0 to 1.5 eV": 1.28}, "shares_at_the_fermi_level_percent": {"Ce 5d": 28, "Sr 4d": 16, "Ce 4f": 15, "Zn 3d": 1, "the rest": 40}, "states_at_the_fermi_level_per_eV_per_atom_of_its_element": {"Sr 4d": 0.78, "Ce 5d": 1.32, "Ce 4f": 0.7, "Zn 3d": 0.008}}, "structure": {"cell": {"a": 4.603, "b": 7.621, "c": 7.679}, "sites": [["Sr", "2a", 0, 0, 0], ["Ce", "2b", 0, 0.5, 0.0743], ["Zn", "4d", 0, 0.1867, 0.3751], ["Zn", "4d", 0, 0.2939, 0.7075]], "relaxed_in": "r²SCAN", "starting_structure": "a calculated one from the Open Quantum Materials Database"}, "ground_state": {"method": "r²SCAN", "program": "our DFT code", "energy_above_hull_meV_per_atom": 12, "magnetic_order": "ferromagnetic", "kind_of_order_is_decided_in_this_method": false}, "notes_on_the_results": {"notes": ["Within 1.5 eV of the Fermi level the density of states, per eV and atom and averaged over about 0.1 eV, is highest (3.60) at the upper end of that range. Within 1.5 eV of the Fermi level it is lowest (0.28) at the lower end of that range.", "The rest of the states lies in shells that aren't named, such as most elements' outer s, or in no orbital, as between the atoms. At the Fermi level it is so large that the named shells are a poor description. Most metals' empty p shells aren't projected on, so their neighbours' counts and shares take in part of that weight."]}, "run_times": {"this_property": ["Our DFT code, r²SCAN single point with density of states, 2 runs (12 atoms, 7×7×7 k-mesh, 12×12×12 k-mesh for the density of states, spin-polarised): 9.4 to 15 min each on 16 vCPUs (Intel Xeon).", "Of these, the runs added for the analysis of the shells (methods run: r²SCAN) used 3.9 vCPU-hours.", "Of these, the runs added for the analysis of the Fermi level (methods run: r²SCAN) used 2.5 vCPU-hours.", "A calculation may also rest on runs that weren't added for it."]}}